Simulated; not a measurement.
{"formula": "V5W11", "space_group": "P4/mmm", "property": "Bader charges", "method": {"name": "r²SCAN, with Bader's analysis of the density", "program": "our DFT code", "known_error": "In our tests on over 100 crystals, our DFT code's and VASP's mean charges of an element differed by 0.01 e in the median, and by about 0.3 e at most, in perchlorates, where our DFT code's match a calculation with all the electrons."}, "notes": ["Sites are numbered by element in the order of the structure's list, and are given only where an element's atoms differ by 0.05 e or more.", "A Bader charge is not an oxidation state: in a salt it's usually smaller, and in an alloy it also counts how the atoms share the space.", "Our own script averages the atoms' charges, and gives any maximum of the density on a bond between two like atoms of a non-metal or metalloid to those atoms.", "Electrons between the atoms, as in an electride, count as an atom's unless the density has a maximum there.", "The values leave out spin–orbit coupling."], "values": {"mean_charges_e": {"V": 0.81, "W": -0.37}, "charges_of_unlike_sites_e": {"V1": 0.79, "V2": 0.84, "V3": 0.8, "W1": -0.29, "W2": -0.19, "W3": -0.16, "W4": -0.43}, "mean_basin_volumes_Å3": {"V": 10.1, "W": 17.2}}, "structure": {"cell": {"a": 6.215, "c": 6.222}, "sites": [["V", "1a", 0, 0, 0], ["V", "2e", 0, 0.5, 0.5], ["V", "2f", 0, 0.5, 0], ["W", "1b", 0, 0, 0.5], ["W", "1c", 0.5, 0.5, 0], ["W", "1d", 0.5, 0.5, 0.5], ["W", "8r", 0.2486, 0.2486, 0.2484]], "relaxed_in": "r²SCAN", "starting_structure": "a calculated one from the Open Quantum Materials Database"}, "ground_state": {"method": "r²SCAN", "program": "our DFT code", "energy_above_hull_meV_per_atom": 9, "magnetic_order": "none"}, "run_times": {"this_property": ["Our DFT code, r²SCAN single point with Bader charges (16 atoms, 360 k-points): 90 s on 4 vCPUs (AMD EPYC)."]}}